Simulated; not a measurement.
{"formula": "SrMg2Au3", "space_group": "Cmcm", "property": "orbital make-up of the electronic states", "method": {"name": "r²SCAN, with Löwdin's projections of the states", "program": "our DFT code", "known_error": "In our tests on 61 crystals, our DFT code and VASP agreed within 0.05 eV on a centre and 1 point on a share nine times in ten, but another choice of orbitals often changes a share by 10 to 60% of itself, and typically moves a centre by 0.1 eV, or by 0.3 for an early metal's d and 0.7 for a metal's p."}, "notes": ["Our DFT code projects the states on free atoms' orbitals, made orthogonal by Löwdin's method, and our own script averages over energy, so counts and shares are approximate.", "A shell's centre is the mean energy of the middle 80% of its filled states, over all its element's atoms, and its marks are the means around their 10% and 90% points. Its count includes its share of the bonds, so a formally empty shell has one too.", "Energies are from the Fermi level, and states are counted down to −12 eV. A shell may have gaps between its marks, so its centre is a mean and needn't be a level. Weight in a distant band can pull a mark far out, and the centre too.", "Densities of states are of both spins, and are converged to about 5%, except beside narrow peaks and in dips. Those at the Fermi level are averaged over about 0.1 eV, so beside a steep edge they take in its tail.", "The empty d shell of Sr is projected on for the shares, and not for the counts.", "The d shell of Sr is wide enough to take in part of the neighbours' states, so its weight at the Fermi level can be too high.", "These states are calculated without spin–orbit coupling, which would split Au 5d."], "caution": "Some of these results are doubtful; see the notes after them.", "structure": {"cell": {"a": 11.224, "b": 8.264, "c": 5.897}, "sites": [["Sr", "4c", 0, 0.1715, 0.25], ["Mg", "8e", 0.2955, 0, 0], ["Au", "4c", 0, 0.5557, 0.25], ["Au", "8g", 0.1615, 0.8048, 0.25]], "relaxed_in": "r²SCAN", "starting_structure": "a calculated one from the Alexandria database"}, "values": {"filled_shells": {"Au 5d": {"electrons_per_atom": 9.8, "centre_eV": -4.73, "lower_mark_eV": -5.9, "upper_mark_eV": -3.8}}, "states_at_the_fermi_level_per_eV_per_atom": 0.4, "mean_states_per_eV_per_atom_in_ranges_from_the_fermi_level": {"−1.5 to 0 eV": 0.3, "−0.3 to 0 eV": 0.35, "0 to 0.3 eV": 0.37, "0 to 1.5 eV": 0.42}, "shares_at_the_fermi_level_percent": {"Sr 4d": 25, "Au 5d": 5, "the rest": 69}, "states_at_the_fermi_level_per_eV_per_atom_of_its_element": {"Sr 4d": 0.61, "Au 5d": 0.044}}, "ground_state": {"method": "r²SCAN", "program": "our DFT code", "energy_above_hull_meV_per_atom": 60, "magnetic_order": "none"}, "notes_on_the_results": {"notes": ["Within 1.5 eV of the Fermi level the density of states, per eV and atom and averaged over about 0.1 eV, is highest (0.50) at +0.70 eV. Within 1.5 eV of the Fermi level it is lowest (0.24) at −1.45 eV.", "The rest of the states lies in shells that aren't named, such as most elements' outer s, or in no orbital, as between the atoms. At the Fermi level it is so large that the named shells are a poor description. Most metals' empty p shells aren't projected on, so their neighbours' counts and shares take in part of that weight."]}, "run_times": {"this_property": ["Our DFT code, r²SCAN single point with density of states, 2 runs (12 atoms, 6×6×6 k-mesh, 1,100-point k-mesh for the density of states): 40 to 54 s each on 16 vCPUs (Intel Xeon).", "Of these, the runs added for the analysis of the shells (methods run: r²SCAN) used 14 vCPU-minutes.", "Of these, the runs added for the analysis of the Fermi level (methods run: r²SCAN) used 11 vCPU-minutes.", "A calculation may also rest on runs that weren't added for it."]}}